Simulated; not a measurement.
{"formula": "Cu2AuAlSe4", "space_group": "I-42m", "property": "electric field gradients and quadrupole couplings", "method": {"name": "r²SCAN", "program": "dft", "known_error": "These runs use's own PAW data, which differ from the ground state's."}, "notes": ["The gradients are for atoms at rest. Vzz is the tensor's principal value of largest size. A coupling is the size of eQVzz/h, for the isotope's tabulated quadrupole moment Q (Stone, IAEA, INDC(NDS)-0833, 2021).", "Spin–orbit coupling is left out, which can move the gradients at and beside Au. In our tests it moved some heavy elements' by next to nothing, and Bi's in Bi₂Se₃ by over half."], "caution": "Some of these results are doubtful; see the notes after them.", "structure": {"cell": {"a": 5.673, "c": 11.023}, "sites": [["Cu", "4d", 0, 0.5, 0.25], ["Au", "2a", 0, 0, 0], ["Al", "2b", 0, 0, 0.5], ["Se", "8i", 0.2377, 0.2377, 0.3677]], "relaxed_in": "r²SCAN", "starting_structure": "a calculated one from the Alexandria database"}, "values": {"sites": {"Cu": {"Vzz_1e21_V_per_m2": -0.38, "asymmetry": 0.0, "isotope": "63Cu", "quadrupole_coupling_size_MHz": 2.05, "highest_NQR_line_MHz": 1.02}, "Au": {"Vzz_1e21_V_per_m2": 3.66, "asymmetry": 0.0, "Vzz_axis": "along c", "isotope": "197Au", "quadrupole_coupling_size_MHz": 48.4, "highest_NQR_line_MHz": 24.2}, "Al": {"Vzz_1e21_V_per_m2": -0.57, "asymmetry": 0.0, "isotope": "27Al", "quadrupole_coupling_size_MHz": 2.02, "highest_NQR_line_MHz": 0.607}, "Se": {"Vzz_1e21_V_per_m2": 7.54, "asymmetry": 0.98}}}, "ground_state": {"method": "r²SCAN", "program": "dft", "energy_above_hull_meV_per_atom": 79, "magnetic_order": "none"}, "notes_on_the_results": {"notes": ["By Löwdin's projections in the DFT code, Au's d orbitals hold 9.67 electrons, and dxy + dx²−y² − (dxz + dyz)/2 − dz² is −0.04, with z along the axis of Vzz. These counts move charge from anions to cations, so they compare only between sites with like neighbours, and to about 0.03 electron. A positive imbalance makes Vzz more positive, but uneven p orbitals, which aren't counted, often outweigh it.", "The gradient at Au is less sure than the known error says. Those of linear gold(I) were 11 to 38% too small, and those of square-planar gold(III) up to 1.9 mm/s off, most of all where the measured one is near zero.", "At Cu, Al and Se, a coarser mesh of k-points may change the gradient by up to a quarter, or by 0.04 × 10²¹ V/m² where it is small.", "Where the asymmetry is near 1, Vzz's sign and axis say little."]}, "run_times": {"this_property": ["r²SCAN single point with electric field gradients (8 atoms, 2,304 k-points): 2.6 min on 4 vCPUs (Intel Xeon).", "r²SCAN single point with electric field gradients on a coarser k-mesh as a check (8 atoms, 1,024 k-points): 81 s on 4 vCPUs (Intel Xeon).", "r²SCAN single point (8 atoms, 600 k-points): 41 s on 4 vCPUs (AMD EPYC).", "Together these used 18 vCPU-minutes."]}}